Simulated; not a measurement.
{"formula": "Ti6Rh5Zn", "space_group": "C2/m", "property": "orbital make-up of the electronic states", "method": {"name": "r²SCAN, with Löwdin's projections of the states", "program": "our DFT code", "known_error": "In our tests on 61 crystals, our DFT code and VASP agreed within 0.05 eV on a centre and 1 point on a share nine times in ten, but another choice of orbitals often changes a share by 10 to 60% of itself, and typically moves a centre by 0.1 eV, or by 0.3 for an early metal's d and 0.7 for a metal's p."}, "notes": ["Our DFT code projects the states on free atoms' orbitals, made orthogonal by Löwdin's method, and our own script averages over energy, so counts and shares are approximate.", "A shell's centre is the mean energy of the middle 80% of its filled states, over all its element's atoms, and its marks are the means around their 10% and 90% points. Its count includes its share of the bonds, so a formally empty shell has one too.", "In our tests against measurement (in arXiv:1505.05245 and arXiv:2007.11150), r²SCAN put the d states of Zn and Cd 1.6 to 3.2 eV too high.", "Energies are from the Fermi level, and states are counted down to −12 eV, or −17 for Ti 3d and Zn 3d. A shell may have gaps between its marks, so its centre is a mean and needn't be a level. Weight in a distant band can pull a mark far out, and the centre too.", "Densities of states are of both spins, and are converged to about 5%, except beside narrow peaks and in dips. Those at the Fermi level are averaged over about 0.1 eV, so beside a steep edge they take in its tail.", "The rest of the states lies in shells that aren't named, such as most elements' outer s, or in no orbital, as between the atoms. Most metals' empty p shells aren't projected on, so their neighbours' counts and shares take in part of that weight."], "caution": "The crystal's structure or ground state is in some doubt; see the notes after the results.", "structure": {"cell": {"a": 13.687, "b": 5.938, "c": 4.504, "beta": 102.82}, "sites": [["Ti", "4g", 0, 0.2494, 0], ["Ti", "8j", 0.1756, 0.2482, 0.637], ["Rh", "2c", 0, 0, 0.5], ["Rh", "4i", 0.1569, 0, 0.1141], ["Rh", "4i", 0.3452, 0, 0.8945], ["Zn", "2d", 0, 0.5, 0.5]], "relaxed_in": "r²SCAN", "starting_structure": "a calculated one from the Alexandria database"}, "values": {"filled_shells": {"Ti 3d": {"electrons_per_atom": 2.8, "centre_eV": -2.16, "lower_mark_eV": -4.5, "upper_mark_eV": -0.3}, "Rh 4d": {"electrons_per_atom": 8.3, "centre_eV": -3.26, "lower_mark_eV": -4.6, "upper_mark_eV": -1.8}, "Zn 3d": {"electrons_per_atom": 9.9, "centre_eV": -7.42, "lower_mark_eV": -7.5, "upper_mark_eV": -7.4}}, "states_at_the_fermi_level_per_eV_per_atom": 0.67, "mean_states_per_eV_per_atom_in_ranges_from_the_fermi_level": {"−1.5 to 0 eV": 0.68, "−0.3 to 0 eV": 0.86, "0 to 0.3 eV": 0.47, "0 to 1.5 eV": 1.14}, "shares_at_the_fermi_level_percent": {"Ti 3d": 65, "Rh 4d": 15, "the rest": 19}, "states_at_the_fermi_level_per_eV_per_atom_of_its_element": {"Ti 3d": 0.88, "Rh 4d": 0.25, "Zn 3d": 0.028}}, "ground_state": {"method": "r²SCAN", "program": "our DFT code", "energy_above_hull_meV_per_atom": 45, "magnetic_order": "antiferromagnetic"}, "notes_on_the_results": {"notes": ["Within 1.5 eV of the Fermi level the density of states, per eV and atom and averaged over about 0.1 eV, is highest (1.78) at the upper end of that range. Within 1.5 eV of the Fermi level it is lowest (0.41) at +0.20 eV.", "The remaining notes are on the crystal's structure and ground state.", "Only some starts reach its moments, and DFT often gives such a metal moments that the real one lacks, so this one's may not be real."]}, "run_times": {"this_property": ["Our DFT code, r²SCAN single point with density of states (24 atoms, 245 k-points, 1,152-point k-mesh for the density of states, spin-polarised): 12 min on 16 vCPUs (Intel Xeon)."]}}